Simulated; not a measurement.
{"formula": "NiPd5", "space_group": "P-62m", "property": "Bader charges", "method": {"name": "r²SCAN, with Bader's analysis of the density", "program": "our DFT code", "known_error": "In our tests on over 100 crystals, our DFT code's and VASP's mean charges of an element differed by 0.01 e in the median, and by about 0.3 e at most, in perchlorates, where our DFT code's match a calculation with all the electrons."}, "notes": ["A Bader charge is not an oxidation state: in a salt it's usually smaller, and in an alloy it also counts how the atoms share the space.", "Our own script averages the atoms' charges, and gives any maximum of the density on a bond between two like atoms of a non-metal or metalloid to those atoms.", "Electrons between the atoms, as in an electride, count as an atom's unless the density has a maximum there.", "The remaining notes are on the crystal's structure and ground state.", "r²SCAN can give a metal moments that are too large, or that the real one lacks, and can choose the wrong order."], "caution": "The crystal's structure or ground state is in some doubt; see the notes after the results.", "structure": {"cell": {"a": 4.714, "c": 4.518}, "sites": [["Ni", "1a", 0, 0, 0], ["Pd", "2c", "1/3", "2/3", 0], ["Pd", "3g", 0.3301, 0, 0.5]], "relaxed_in": "r²SCAN", "starting_structure": "a calculated one from the Alexandria database"}, "values": {"mean_charges_e": {"Ni": 0.44, "Pd": -0.09}, "mean_basin_volumes_Å3": {"Ni": 11.3, "Pd": 15.1}}, "ground_state": {"method": "r²SCAN", "program": "our DFT code", "energy_above_hull_meV_per_atom": 52, "magnetic_order": "ferromagnetic"}, "notes_on_the_results": {"notes": ["The remaining notes are on the crystal's structure and ground state.", "Another structure of this formula, one from Alexandria in space group P4/mmm, lies 48 meV per atom below the crystal.", "A distortion to a lower symmetry shifts atoms by up to 0.05 Å, which is averaged out in the structure that is given."]}, "run_times": {"this_property": ["Our DFT code, r²SCAN single point with Bader charges (24 atoms, 396 k-points, spin-polarised): 8.1 min on 16 vCPUs (AMD EPYC)."]}}